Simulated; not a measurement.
{"formula": "LaPt4GaAl2", "space_group": "R-3m", "property": "relaxed structure and formation energy", "method": {"name": "r²SCAN", "program": "our DFT code", "known_error": "On alloys and other crystals with few anions or none in our tests, it missed measured formation enthalpies by 0.05 eV per atom and volumes by 1.5% on average. Its competing phases and elements may have used any of our builds. Put on one zero, their energies agreed within 0.13 meV per atom in nine of ten, but about one magnetic run in fifty ended in another state."}, "notes": ["A learned potential took the relaxation's first steps, and DFT finished it. No distortion of lower symmetry was looked for, except any that an order of spins or orbitals brings, so the crystal may be unstable against one.", "The values with spin–orbit coupling rest on a further run, with no atom moved. All the others leave it out. In our tests on six compounds, our DFT code and VASP differed by 0.01 eV per atom on average in the coupling's effect on the formation energy.", "The hull is built from a list of measured and predicted phases of these elements, in the same method. Most of those were relaxed by a learned potential and then loosely by DFT, which in a few left the potential's cell as it was.", "In our tests the cohesive energies of 22 transition metals missed by 0.4 eV per atom on average, and a compound carries its elements' errors in proportion.", "The states at the Fermi level are averaged over about 0.1 eV.", "A label such as Pt1 counts that element's sites, in the structure's order.", "The formation energy is relative to double hcp La, fcc Pt, α-Ga and fcc Al.", "Our list of phases has no other structure of this formula, so none was compared."], "structure": {"cell": {"a": 4.271, "c": 27.078}, "sites": [["La", "3a", 0, 0, 0], ["Pt", "6c", 0, 0, 0.1365], ["Pt", "6c", 0, 0, 0.4065], ["Ga", "3b", 0, 0, 0.5], ["Al", "6c", 0, 0, 0.2388]], "relaxed_in": "r²SCAN", "before_relaxation": {"source": "a calculated one from the Alexandria database", "space_group": "R-3m", "cell": {"a": 4.313, "c": 26.97}, "sites": [["La", "3a", 0, 0, 0], ["Pt", "6c", 0, 0, 0.1357], ["Pt", "6c", 0, 0, 0.4052], ["Ga", "3b", 0, 0, 0.5], ["Al", "6c", 0, 0, 0.2398]]}}, "values": {"formation_energy_eV_per_atom": -1.046, "energy_above_hull_meV_per_atom": 69, "cohesive_energy_eV_per_atom": 5.63, "band_gap_eV": 0.0, "states_at_fermi_level_per_eV_per_atom": 0.24, "unenhanced_sommerfeld_coefficient_mJ_per_K2_per_mol_of_atoms": 0.56, "density_g_per_cm3": 12.15, "volume_Å3_per_atom": 17.82, "magnetic_order": "none", "formation_energy_with_spin_orbit_eV_per_atom": -1.015, "band_gap_with_spin_orbit_eV": 0.0, "states_at_fermi_level_with_spin_orbit_per_eV_per_atom": 0.24, "dimensions_of_bonding": 3, "is_polar": false, "nearest_neighbours_Å": {"Pt–Al": 2.53, "Pt–Ga": 2.53, "La–Pt": 3.16}, "neighbours": {"La": "6 Pt at 3.16 Å and 6 Al at 3.55 Å", "Pt1": "3 Ga at 2.60 Å, 4 Al (3 at 2.71 and 1 at 2.77 Å) and 6 Pt (3 at 2.96 and 3 at 3.00 Å)", "Pt2": "1 Ga at 2.53 Å, 3 Al at 2.53 Å, 3 Pt at 3.00 Å and 3 La at 3.16 Å", "Ga": "8 Pt (2 at 2.53 and 6 at 2.60 Å) [cube]", "Al": "7 Pt (3 at 2.53, 3 at 2.71 and 1 at 2.77 Å), 3 Ga at 3.15 Å and 3 La at 3.55 Å"}, "lowest_mixture_of_other_formulas": [{"formula": "PtAl", "space_group": "P2_13", "share_of_atoms": 0.5, "formation_energy_eV_per_atom": -1.11, "structure_is_from": "the Materials Project"}, {"formula": "LaPt2Ga", "space_group": "Pnma", "share_of_atoms": 0.5, "formation_energy_eV_per_atom": -1.121, "structure_is_from": "Alexandria"}], "energy_above_that_mixture_meV_per_atom": 69}, "notes_on_the_results": {"notes": ["No lower state came from starting with parallel spins."]}, "run_times": {"relaxation_and_ground_state": ["The learned potential PET-MAD, first guess at the structure, which DFT may not use (8 atoms): 8 s on 4 vCPUs (AMD EPYC).", "Our DFT code, r²SCAN single point, 5 runs (8 atoms): from 9 s (256 k-points, light settings) to 17 s (722 k-points) on 4 vCPUs (AMD EPYC), summing to 67 s.", "Our DFT code, r²SCAN relaxation (8 atoms, 338 k-points, 5 steps): 8 s on 16 vCPUs (AMD EPYC).", "Our DFT code, r²SCAN single point with band energies (8 atoms, 392 k-points, bands at 156 k-points): 12 s on 16 vCPUs (AMD EPYC).", "Our DFT code, r²SCAN single point with density of states (8 atoms, 196 k-points, 1,568-point k-mesh for the density of states): 15 s on 4 vCPUs (AMD EPYC).", "Our DFT code, r²SCAN+SOC single point with density of states (8 atoms, 196 k-points, 1,568-point k-mesh for the density of states): 14 s on 16 vCPUs (AMD EPYC).", "Together these used 15 vCPU-minutes."]}}